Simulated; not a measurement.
{"formula": "MgGaSb", "space_group": "Pnma", "property": "phonon spectrum", "method": {"name": "harmonic phonons by finite displacements in r²SCAN", "program": "The DFT code for the forces and phonopy 4.13 for the interpolation, with our own scripts for the force constants and sums", "known_error": "In our tests on crystals that r²SCAN makes metals without moments, the entropy at 298 K was typically 2% from the measured one and at worst 13% too low (13 crystals), the highest optical frequency at Γ, without any longitudinal shift, typically 4% and at worst 14% (14), and the zone's boundary wasn't tested."}, "notes": ["The force constants are from frozen waves at 8 distinct wavevectors, on a superlattice that is at least 9 Å across. The softest waves were calculated again with more k-points.", "The electrons are smeared by 0.15 eV, which weakens any anomaly that comes from the Fermi surface.", "On a superlattice under 10 Å across the displacements may be off by 5% or more, since it has few of the long waves on which they rest.", "The sums over the modes are given whether or not the crystal survives to each temperature, and leave out anharmonicity, thermal expansion and the electrons' part.", "The k-points can move a metal's low modes far: in our tests a denser mesh raised one by half in one metal, and made a large imaginary one real in another.", "An instability that the Fermi surface causes between the calculated wavevectors could be missed, as could a weak one to a uniform strain.", "The Debye temperature is that of a Debye spectrum with the same mean frequency, and can lie far from the usual one, which rests on the sound waves.", "The dispersion's lines are in the reciprocal axes of the conventional cell, and run from Γ up to the wave that doubles the primitive cell. A point with * is interpolated, which is least sure for the lowest branches, and can make a real mode imaginary. On a superlattice under 10 Å across, a low mode with * can be off by half or more, as one was in our test of HfVGe.", "Wavevectors q are in the reciprocal axes of the conventional cell.", "The values leave out spin–orbit coupling."], "structure": {"cell": {"a": 7.465, "b": 4.77, "c": 8.26}, "sites": [["Mg", "4c", 0.1312, 0.25, 0.0757], ["Ga", "4c", 0.0037, 0.25, 0.6881], ["Sb", "4c", 0.2377, 0.25, 0.4112]], "relaxed_in": "r²SCAN", "starting_structure": "a calculated one from the Alexandria database"}, "values": {"has_imaginary_modes": false, "highest_frequency_cm-1": 230, "optical_frequencies_at_gamma_cm-1": [48, 50, 50, 51, 51, 64, 66, 68, 68, 70, 73, 76, 79, 81, 94, 99, 114, 116, 128, 128, 130, 179, 183, 184, 185, 188, 191, 208, 212, 212, 213, 216, 216], "frequencies_at_zone_boundary_cm-1": {"q = (0, 1/2, 0)": [30, 30, 51, 51, 56, 56, 57, 57, 64, 64, 65, 65, 70, 70, 84, 84, 95, 95, 100, 100, 117, 117, 128, 128, 171, 171, 178, 178, 201, 201, 207, 207, 221, 221, 222, 222], "q = (0, 0, 1/2)": [34, 34, 37, 37, 49, 49, 52, 52, 58, 58, 72, 72, 73, 73, 81, 81, 84, 84, 101, 101, 121, 121, 133, 133, 182, 182, 187, 187, 189, 189, 210, 210, 215, 215, 225, 225], "q = (0, 1/2, 1/2)": [38, 38, 45, 45, 56, 56, 59, 59, 66, 66, 72, 72, 72, 72, 79, 79, 91, 91, 105, 105, 117, 117, 122, 122, 174, 174, 174, 174, 200, 200, 204, 204, 226, 226, 229, 229], "q = (1/2, 0, 1/2)": [41, 41, 42, 42, 47, 47, 47, 47, 62, 62, 71, 71, 75, 75, 81, 81, 83, 83, 95, 95, 121, 121, 127, 127, 188, 188, 189, 189, 190, 190, 214, 214, 218, 218, 225, 225], "q = (1/2, 1/2, 0)": [41, 41, 41, 41, 56, 56, 56, 56, 68, 68, 68, 68, 76, 76, 76, 76, 100, 100, 100, 100, 123, 123, 123, 123, 174, 174, 174, 174, 203, 203, 203, 203, 224, 224, 224, 224], "q = (1/2, 1/2, 1/2)": [41, 41, 41, 41, 54, 54, 54, 54, 65, 65, 65, 65, 70, 70, 70, 70, 103, 103, 103, 103, 125, 125, 125, 125, 173, 173, 173, 173, 204, 204, 204, 204, 230, 230, 230, 230], "q = (1/2, 0, 0)": [41, 41, 42, 42, 48, 48, 54, 54, 66, 66, 70, 70, 71, 71, 73, 73, 84, 84, 100, 100, 120, 120, 137, 137, 187, 187, 187, 187, 191, 191, 214, 214, 214, 214, 219, 219]}, "dispersion_cm-1": {"(ζ, 0, 0)": {"ζ = 0": [0, 0, 0, 48, 50, 50, 51, 51, 64, 66, 68, 69, 70, 73, 76, 79, 81, 94, 99, 114, 116, 128, 128, 130, 179, 183, 184, 185, 188, 191, 208, 212, 212, 213, 216, 216], "ζ = 1/4*": [24, 26, 40, 48, 48, 49, 50, 51, 61, 67, 69, 70, 70, 71, 74, 78, 87, 89, 90, 111, 116, 125, 133, 134, 183, 185, 185, 188, 188, 191, 212, 213, 213, 215, 216, 216], "ζ = 1/2": [41, 41, 42, 42, 48, 48, 54, 54, 66, 66, 70, 70, 71, 71, 73, 73, 84, 84, 100, 100, 120, 120, 137, 137, 187, 187, 187, 187, 191, 191, 214, 214, 214, 214, 219, 219]}, "(0, ζ, 0)": {"ζ = 0": [0, 0, 0, 48, 50, 50, 51, 51, 64, 66, 68, 69, 70, 73, 76, 79, 81, 94, 99, 114, 116, 128, 128, 130, 179, 183, 184, 185, 188, 191, 208, 212, 212, 213, 216, 216], "ζ = 1/4*": [21, 34, 39, 51, 55, 56, 57, 59, 64, 67, 68, 70, 72, 73, 77, 80, 84, 85, 92, 111, 121, 124, 125, 130, 174, 177, 178, 179, 200, 202, 203, 210, 212, 218, 219, 219], "ζ = 1/2": [30, 30, 51, 51, 56, 56, 57, 57, 64, 64, 65, 65, 70, 70, 84, 84, 95, 95, 100, 100, 117, 117, 128, 128, 171, 171, 178, 178, 201, 201, 207, 207, 221, 221, 222, 222]}, "(0, 0, ζ)": {"ζ = 0": [0, 0, 0, 48, 50, 50, 51, 51, 64, 66, 68, 69, 70, 73, 76, 79, 81, 94, 99, 114, 116, 128, 128, 130, 179, 183, 184, 185, 188, 191, 208, 212, 212, 213, 216, 216], "ζ = 1/4*": [18, 21, 25, 44, 48, 49, 51, 53, 54, 68, 69, 71, 74, 74, 75, 81, 82, 91, 99, 110, 118, 123, 130, 133, 180, 184, 185, 186, 188, 191, 206, 213, 213, 216, 219, 222], "ζ = 1/2": [34, 34, 37, 37, 49, 49, 52, 52, 58, 58, 72, 72, 73, 73, 81, 81, 84, 84, 101, 101, 121, 121, 133, 133, 182, 182, 187, 187, 189, 189, 210, 210, 215, 215, 225, 225]}}, "density_of_states": {"bin_width_cm-1": 20, "percent_of_modes": [0, 5, 17, 21, 9, 5, 9, 0, 7, 8, 12, 7]}, "mean_frequency_cm-1": 118, "mean_frequency_by_element_cm-1": {"Mg": 182, "Ga": 81, "Sb": 90}, "debye_temperature_of_the_mean_frequency_K": 226, "widest_gap_cm-1": 33, "branch_groups": [{"branches": 24, "range_cm-1": [0, 137], "kinetic_energy_percent": {"Ga": 49, "Sb": 44}}, {"branches": 12, "range_cm-1": [170, 230], "kinetic_energy_percent": {"Mg": 85, "Sb": 13}}], "zero_point_energy_meV_per_atom": 21.9, "vibrational_free_energy_meV_per_atom": {"50 K": 20, "100 K": 13, "200 K": -15, "298 K": -55, "600 K": -221, "1000 K": -501}, "vibrational_entropy_J_per_K_mol_atoms": {"50 K": 8.2, "100 K": 19.2, "200 K": 34.1, "298 K": 43.6, "600 K": 60.7, "1000 K": 73.4}, "isochoric_heat_capacity_J_per_K_mol_atoms": {"50 K": 12.2, "100 K": 19.3, "200 K": 23.2, "298 K": 24.1, "600 K": 24.7, "1000 K": 24.9}, "isochoric_specific_heat_at_298_K_J_per_g_K": 0.335, "mean_on_site_force_constant_N_per_m": {"Mg": 51, "Ga": 31, "Sb": 76}, "rms_displacement_along_one_axis_at_298_K_Å": {"Mg": 0.15, "Ga": 0.158, "Sb": 0.13}, "rms_displacement_along_one_axis_at_0_K_Å": {"Mg": 0.069, "Ga": 0.059, "Sb": 0.045}, "rms_displacement_by_axis_at_298_K_Å": {"Mg": {"a": 0.14, "b": 0.138, "c": 0.17}, "Ga": {"a": 0.16, "b": 0.165, "c": 0.148}, "Sb": {"a": 0.116, "b": 0.129, "c": 0.144}}}, "ground_state": {"method": "r²SCAN", "program": "dft", "energy_above_hull_meV_per_atom": 184, "magnetic_order": "none"}, "notes_on_the_results": {"notes": ["The zone's boundary is listed only where a wave doubles the cell. The softest mode there has 75% of its kinetic energy on Sb and 19% on Mg. Mg moves furthest."]}, "run_times": {"this_property": ["r²SCAN single point (12 atoms, 256 k-points): 45 s on 4 vCPUs (Intel Xeon).", "r²SCAN single point, 56 runs: from 10 s (12 atoms, 512 k-points) to 3.4 min (24 atoms, 256 k-points) on 16 vCPUs, summing to 69 min.", "phonopy, phonon spectrum and thermal properties from given force constants (12 atoms): 2 s on 4 vCPUs (AMD EPYC).", "phonopy, phonon density of states from given force constants (12 atoms): 1 s on 4 vCPUs (AMD EPYC).", "phonopy, phonon dispersion from given force constants (12 atoms): 1 s on 4 vCPUs (AMD EPYC).", "Together these used 18 vCPU-hours."]}}